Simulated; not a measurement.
{"formula": "Ba2PaZrO6", "space_group": "P4/mmm", "property": "Bader charges", "method": {"name": "r²SCAN, with Bader's analysis of the density", "program": "our DFT code", "known_error": "In our tests on over 100 crystals, our DFT code's and VASP's mean charges of an element differed by 0.01 e in the median, and by about 0.3 e at most, in perchlorates, where our DFT code's match a calculation with all the electrons."}, "notes": ["Sites are numbered by element in the order of the structure's list, and are given only where an element's atoms differ by 0.05 e or more.", "A Bader charge is not an oxidation state: in a salt it's usually smaller, and in an alloy it also counts how the atoms share the space.", "Our own script averages the atoms' charges, and gives any maximum of the density on a bond between two like atoms of a non-metal or metalloid to those atoms.", "Electrons between the atoms, as in an electride, count as an atom's unless the density has a maximum there.", "The values leave out spin–orbit coupling.", "The remaining notes are on the crystal's structure and ground state.", "Few compounds of Pa have been made, so a missing competing phase is likelier than usual.", "A partly filled 5f shell has several states in r²SCAN, and a calculation can end in one that is up to 0.1 eV per atom above the lowest, with another gap and another ranking of the magnetic orders.", "r²SCAN can give a metal moments that are too large, or that the real one lacks, and can choose the wrong order."], "caution": "The crystal's structure or ground state is in some doubt; see the notes after the results.", "values": {"mean_charges_e": {"Ba": 1.57, "Pa": 2.68, "Zr": 2.55, "O": -1.39}, "charges_of_unlike_sites_e": {"O1": -1.43, "O2": -1.35, "O3": -1.4}, "mean_basin_volumes_Å3": {"Ba": 24.3, "Pa": 16.2, "Zr": 10.4, "O": 14.9}}, "structure": {"cell": {"a": 4.349, "c": 8.703}, "sites": [["Ba", "2g", 0, 0, 0.2724], ["Pa", "1c", 0.5, 0.5, 0], ["Zr", "1d", 0.5, 0.5, 0.5], ["O", "2e", 0, 0.5, 0.5], ["O", "2f", 0, 0.5, 0], ["O", "2h", 0.5, 0.5, 0.2614]], "relaxed_in": "r²SCAN", "starting_structure": "a calculated one from the Alexandria database"}, "ground_state": {"method": "r²SCAN", "program": "our DFT code", "energy_above_hull_meV_per_atom": 49, "magnetic_order": "ferromagnetic", "kind_of_order_is_decided_in_this_method": false}, "notes_on_the_results": {"notes": ["The remaining notes are on the crystal's structure and ground state.", "The ground state's moments on protactinium are the spins alone, without the orbital moments that spin–orbit coupling brings. The real moments on protactinium, and their order, may be quite different, or they may vanish.", "The magnetic order is undecided, since the lowest states are too close to rank with confidence.", "r²SCAN puts the filled 5f levels of protactinium too high and the empty ones too low, which can close a gap, and then makes its magnetic order unreliable. Such salts are usually insulators, so the real crystal may well have a gap."]}, "run_times": {"this_property": ["Our DFT code, r²SCAN single point with Bader charges (10 atoms, 512 k-points, spin-polarised): 47 s on 4 vCPUs (Intel Xeon)."]}}